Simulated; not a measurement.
{"formula": "Sc2RhSi", "space_group": "Amm2", "property": "relaxed structure and formation energy", "method": {"name": "r²SCAN", "program": "dft", "known_error": "On alloys and other crystals with few anions or none in our tests, it missed measured formation enthalpies by 0.05 eV per atom and volumes by 1.5% on average. Its competing phases and elements may have used any of our builds. Put on one zero, their energies agreed within 0.13 meV per atom in nine of ten, but about one magnetic run in fifty ended in another state."}, "notes": ["The hull is built from a list of measured and predicted phases of these elements, in the same method. Most of those were relaxed by a learned potential and then loosely by DFT, which in a few left the potential's cell as it was.", "In our tests the cohesive energies of 22 transition metals missed by 0.4 eV per atom on average, and a compound carries its elements' errors in proportion.", "The states at the Fermi level are averaged over about 0.1 eV.", "A label such as Sc1 counts that element's sites, in the structure's order.", "The formation energy is relative to hcp Sc (ferromagnetic in r²SCAN, unlike the real metal; the moments lower that metal by about 40 meV per Sc atom), fcc Rh and diamond Si.", "Our list of phases has no other structure of this formula, so none was compared."], "caution": "Some of these results are doubtful; see the notes after them.", "structure": {"cell": {"a": 4.184, "b": 3.381, "c": 10.178}, "sites": [["Sc", "2a", 0, 0, 0], ["Sc", "2b", 0.5, 0, 0.2924], ["Rh", "2a", 0, 0, 0.7206], ["Si", "2b", 0.5, 0, 0.5735]], "relaxed_in": "r²SCAN", "before_relaxation": {"source": "a guess, made by putting other elements into a known structure and scaling its cell", "space_group": "Amm2", "cell": {"a": 3.778, "b": 3.891, "c": 9.933}, "sites": [["Sc", "2a", 0, 0, 0], ["Sc", "2b", 0.5, 0, 0.282], ["Rh", "2a", 0, 0, 0.7157], ["Si", "2b", 0.5, 0, 0.5725]]}}, "values": {"formation_energy_eV_per_atom": -0.881, "energy_above_hull_meV_per_atom": 118, "cohesive_energy_eV_per_atom": 5.42, "band_gap_eV": 0.0, "states_at_fermi_level_per_eV_per_atom": 0.66, "unenhanced_sommerfeld_coefficient_mJ_per_K2_per_mol_of_atoms": 1.56, "density_g_per_cm3": 5.1, "volume_Å3_per_atom": 17.99, "magnetic_order": "none", "dimensions_of_bonding": 3, "is_polar": true, "nearest_neighbours_Å": {"Rh–Si": 2.57, "Sc–Rh": 2.79, "Sc–Si": 2.79}, "neighbours": {"Sc1": "4 Si at 2.79 Å, 3 Rh (2 at 2.81 and 1 at 2.84 Å) and 6 Sc (2 at 3.38 and 4 at 3.42 Å)", "Sc2": "4 Rh at 2.79 Å, 3 Si (2 at 2.80 and 1 at 2.86 Å) and 6 Sc (2 at 3.38 and 4 at 3.42 Å)", "Rh": "2 Si at 2.57 Å and 7 Sc (4 at 2.79, 2 at 2.81 and 1 at 2.84 Å)", "Si": "2 Rh at 2.57 Å and 7 Sc (4 at 2.79, 2 at 2.80 and 1 at 2.86 Å)"}, "shortest_distances_of_other_pairs_Å": {"Rh–Rh": 3.38, "Si–Si": 3.38}, "lowest_mixture_of_other_formulas": [{"formula": "Sc5Si3", "space_group": "P6_3/mcm", "share_of_atoms": 0.4, "formation_energy_eV_per_atom": -0.81, "structure_is_from": "the Materials Project"}, {"formula": "ScRh", "space_group": "Pm-3m", "share_of_atoms": 0.3, "formation_energy_eV_per_atom": -1.075, "structure_is_from": "the Materials Project"}, {"formula": "ScRhSi", "space_group": "Pnma", "share_of_atoms": 0.3, "formation_energy_eV_per_atom": -1.174, "structure_is_from": "the Materials Project"}], "energy_above_that_mixture_meV_per_atom": 118}, "notes_on_the_results": {"notes": ["DFT reaches this structure both by itself and after a learned potential has taken the relaxation's first steps. No distortion of lower symmetry was looked for, except any that an order of spins or orbitals brings, so the crystal may be unstable against one.", "The crystal's relaxation moved far from the starting structure.", "No lower state came from starting with parallel or opposed spins."]}, "run_times": {"relaxation_and_ground_state": ["The learned potential PET-MAD, first guess at the structure, which DFT may not use (4 atoms): 11 s on 4 vCPUs (AMD EPYC).", "r²SCAN single point, 11 runs: from 6 s (4 atoms, 480 k-points, light settings) to 64 s (8 atoms, 240 k-points, spin-polarised, light settings) on 4 vCPUs (Intel Xeon), summing to 5.0 min.", "r²SCAN relaxation, 3 runs (4 atoms): from 8 s (200 k-points, 2 steps) to 28 s (540 k-points, 7 steps) on 4 vCPUs (Intel Xeon), summing to 60 s.", "r²SCAN relaxation (4 atoms, 3,000 k-points, 8 steps): 19 s on 16 vCPUs (Intel Xeon).", "r²SCAN single point with band energies (4 atoms, 576 k-points, bands at 490 k-points): 24 s on 4 vCPUs (Intel Xeon).", "Together these used 31 vCPU-minutes."]}}